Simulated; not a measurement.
{"formula": "Rb4BeAs2", "space_group": "R-3m", "property": "Bader charges", "method": {"name": "r²SCAN+rVV10, with Bader's analysis of the density", "program": "our DFT code", "known_error": "In our tests on over 100 crystals, our DFT code's and VASP's mean charges of an element differed by 0.01 e in the median, and by about 0.3 e at most, in perchlorates, where our DFT code's match a calculation with all the electrons."}, "notes": ["A Bader charge is not an oxidation state: in a salt it's usually smaller, and in an alloy it also counts how the atoms share the space.", "Our own script averages the atoms' charges, and gives any maximum of the density on a bond between two like atoms of a non-metal or metalloid to those atoms.", "The remaining notes are on the crystal's structure and ground state.", "The gap in r²SCAN+rVV10 is typically 20 to 30% too narrow, by our tests."], "structure": {"cell": {"a": 5.874, "c": 26.46}, "sites": [["Rb", "6c", 0, 0, 0.2084], ["Rb", "6c", 0, 0, 0.3714], ["Be", "3a", 0, 0, 0], ["As", "6c", 0, 0, 0.0782]], "relaxed_in": "r²SCAN+rVV10", "starting_structure": "a calculated one, made by putting other elements into a structure from the Materials Project or the Crystallography Open Database and relaxing it with the learned potential PET-OMat"}, "values": {"mean_charges_e": {"Rb": 0.73, "Be": 1.45, "As": -2.18}, "mean_basin_volumes_Å3": {"Rb": 32.6, "Be": 4.8, "As": 58.9}}, "ground_state": {"method": "r²SCAN+rVV10", "program": "our DFT code", "energy_above_hull_meV_per_atom": 0, "magnetic_order": "none"}, "notes_on_the_results": {"notes": ["The basins leave out 4% of the cell, where the density is under 0.001 electrons per bohr³."]}, "run_times": {"this_property": ["Our DFT code, r²SCAN+rVV10 single point with Bader charges (7 atoms, 196 k-points): 21 s on 4 vCPUs (Intel Xeon)."]}}